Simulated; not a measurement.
{"formula": "Sr4FeSbO8", "space_group": "Cmmm", "property": "phonon spectrum", "method": {"name": "harmonic phonons by finite displacements in r²SCAN+U", "program": "Our DFT code for the forces and phonopy 4.13 for the interpolation, with our own scripts for the force constants and sums", "known_error": "In our tests of r²SCAN, 11 of 136 crystals with a measured structure had an imaginary mode, and in 7 crystals whose lowest mode was at 20i to 73i cm⁻¹, VASP's lay within 9 cm⁻¹ of it."}, "notes": ["The force constants are from frozen waves at 8 distinct wavevectors, on a superlattice that is at least 11 Å across.", "Its magnetic state has less symmetry than its space group, as has any distortion that comes with it, which can split modes, and where it makes two kinds of one named point, the softer is listed.", "The LO–TO splitting is from Born charges and ε∞ found by perturbation theory in our DFT code with PBEsol+U, on the crystal as relaxed in PBEsol+U, with a U of 3.5 eV on Fe, so the longitudinal modes and the highest frequency are less sure than the rest.", "The zone's boundary is listed only where a wave doubles the cell.", "The dispersion's lines are in the reciprocal axes of the conventional cell, and run from Γ up to the wave that doubles the primitive cell. A point with * is interpolated, which is least sure for the lowest branches, and can make a real mode imaginary. At ζ = 0 the longitudinal modes have their shift for that direction. The moments make some equivalent directions unlike. Each line is only one of those, and its indices don't say which.", "A negative frequency is an imaginary one.", "Wavevectors q are in the reciprocal axes of the conventional cell. After ≡ comes the shortest equivalent one.", "The values leave out spin–orbit coupling.", "The remaining notes are on the crystal's structure and ground state.", "In our tests on oxides, the gap in r²SCAN with a U missed measured ones by 0.5 eV on average, and was about as often too wide as too narrow.", "r²SCAN+U can choose the wrong magnetic order, or give one to a crystal that really has none."], "caution": "Some of these results are doubtful; see the notes after them.", "structure": {"cell": {"a": 5.604, "b": 12.591, "c": 5.602}, "sites": [["Sr", "4i", 0, 0.3529, 0], ["Sr", "4j", 0, 0.1445, 0.5], ["Fe", "2a", 0, 0, 0], ["Sb", "2c", 0.5, 0, 0.5], ["O", "4i", 0, 0.161, 0], ["O", "4j", 0, 0.3404, 0.5], ["O", "8o", 0.2523, 0, 0.2543]], "relaxed_in": "r²SCAN+U (U = 2.5 eV on Fe)", "starting_structure": "a guess, made by putting other elements into another crystal's structure, and relaxing or resizing it with learned potentials"}, "values": {"has_imaginary_modes": true, "most_imaginary_frequency_cm-1": -18, "most_imaginary_at": "Γ", "highest_frequency_cm-1": 780, "optical_frequencies_at_gamma_cm-1": [-18, 74, 87, 88, 95, 110, 113, 138, 140, 141, 148, 169, 190, 192, 204, 206, 225, 239, 244, 252, 254, 257, 283, 285, 288, 345, 374, 374, 384, 384, 415, 452, 462, 565, 581, 588, 678, 680, 777], "frequencies_at_zone_boundary_cm-1": {"q = (1, 0, 0) ≡ (0, 1, 0)": [23, 63, 69, 70, 88, 88, 92, 103, 104, 138, 140, 142, 148, 148, 163, 173, 183, 190, 209, 229, 232, 244, 245, 255, 256, 281, 282, 291, 374, 375, 384, 384, 418, 425, 471, 487, 588, 613, 629, 679, 680, 777], "q = (1, 0, 1/2) ≡ (0, 1, 1/2)": [71, 79, 82, 91, 104, 113, 113, 128, 145, 145, 150, 151, 152, 160, 169, 173, 175, 181, 202, 210, 223, 240, 252, 254, 300, 305, 312, 328, 345, 359, 374, 398, 409, 418, 480, 482, 548, 591, 620, 657, 757, 774], "q = (0, 0, 1/2)": [72, 79, 83, 88, 93, 104, 111, 119, 121, 127, 161, 164, 166, 166, 167, 171, 184, 186, 205, 233, 237, 244, 246, 260, 294, 306, 328, 338, 339, 356, 366, 375, 426, 434, 454, 478, 559, 565, 620, 657, 760, 780], "q = (1/2, 1/2, 0)": [76, 77, 78, 80, 101, 109, 112, 122, 138, 140, 153, 161, 163, 166, 166, 166, 178, 183, 210, 220, 223, 244, 247, 259, 300, 305, 312, 330, 343, 364, 376, 378, 415, 432, 464, 483, 549, 583, 623, 654, 757, 779], "q = (1/2, 1/2, 1/2)": [79, 83, 90, 110, 111, 113, 116, 116, 131, 139, 139, 139, 146, 147, 187, 194, 199, 224, 253, 254, 256, 256, 259, 260, 269, 280, 284, 323, 340, 350, 392, 407, 407, 439, 454, 486, 542, 580, 675, 680, 736, 746]}, "dispersion_cm-1": {"(ζ, 0, 0)": {"ζ = 0": [-18, 0, 0, 0, 74, 87, 95, 101, 110, 113, 138, 140, 148, 169, 175, 190, 192, 204, 206, 225, 244, 252, 252, 254, 257, 283, 288, 345, 367, 374, 384, 384, 415, 429, 452, 462, 565, 581, 588, 678, 744, 777], "ζ = 1/2*": [74, 75, 78, 87, 104, 107, 108, 122, 128, 147, 149, 152, 164, 167, 169, 176, 179, 195, 200, 209, 237, 240, 245, 260, 300, 304, 318, 331, 342, 364, 364, 385, 416, 434, 466, 479, 552, 581, 623, 654, 757, 779], "ζ = 1": [23, 63, 69, 70, 88, 88, 92, 103, 104, 138, 140, 142, 148, 148, 163, 173, 183, 190, 209, 229, 232, 244, 245, 255, 256, 281, 282, 291, 374, 375, 384, 384, 418, 425, 471, 487, 588, 613, 629, 679, 680, 777]}, "(0, ζ, 0)": {"ζ = 0": [-18, 0, 0, 0, 74, 87, 89, 95, 110, 113, 138, 140, 141, 148, 169, 190, 204, 206, 214, 225, 239, 244, 252, 254, 257, 283, 285, 288, 374, 374, 384, 384, 415, 430, 462, 495, 581, 588, 647, 678, 680, 777], "ζ = 1/2*": [40, 43, 51, 58, 84, 87, 91, 95, 105, 108, 140, 142, 148, 160, 160, 160, 192, 204, 220, 226, 236, 245, 246, 254, 258, 282, 284, 288, 374, 375, 384, 384, 417, 433, 455, 496, 588, 594, 642, 679, 680, 777], "ζ = 1": [23, 63, 69, 70, 88, 88, 92, 103, 104, 138, 140, 142, 148, 148, 163, 173, 183, 190, 209, 229, 232, 244, 245, 255, 256, 281, 282, 291, 374, 375, 384, 384, 418, 425, 471, 487, 588, 613, 629, 679, 680, 777]}, "(0, 0, ζ)": {"ζ = 0": [-18, 0, 0, 0, 74, 87, 89, 110, 113, 116, 138, 140, 141, 169, 175, 190, 192, 204, 206, 228, 239, 244, 252, 257, 265, 283, 285, 345, 374, 374, 378, 384, 415, 428, 452, 462, 565, 581, 588, 680, 743, 777], "ζ = 1/4*": [50, 51, 65, 83, 84, 85, 109, 117, 117, 129, 140, 144, 148, 162, 170, 185, 187, 194, 219, 225, 242, 243, 244, 259, 276, 284, 315, 350, 359, 360, 375, 378, 421, 431, 453, 470, 565, 570, 601, 671, 751, 779], "ζ = 1/2": [72, 79, 83, 88, 93, 104, 111, 119, 121, 127, 161, 164, 166, 166, 167, 171, 184, 186, 205, 233, 237, 244, 246, 260, 294, 306, 328, 338, 339, 356, 366, 375, 426, 434, 454, 478, 559, 565, 620, 657, 760, 780]}}, "density_of_states": {"bin_width_cm-1": 40, "percent_of_modes": [0, 6, 12, 13, 11, 7, 11, 5, 5, 6, 5, 3, 2, 2, 3, 2, 3, 0, 3, 2], "percent_imaginary": "<0.1"}, "mean_frequency_cm-1": null, "zero_point_energy_meV_per_atom": null, "vibrational_entropy_J_per_K_mol_atoms": null, "isochoric_heat_capacity_J_per_K_mol_atoms": null}, "ground_state": {"method": "r²SCAN+U", "program": "our DFT code", "energy_above_hull_meV_per_atom": 0, "magnetic_order": "antiferromagnetic"}, "notes_on_the_results": {"notes": ["There are imaginary modes at 1 of the 8 wavevectors that were calculated. The lowest calculated mode is 18i cm⁻¹ at Γ. It has 65% of its kinetic energy on O and 35% on Sr. O moves furthest. So the crystal would probably distort at 0 K, unless zero-point motion prevents it. Heat can make such a structure stable, which harmonic phonons can't show.", "The optical frequencies at Γ are without the shift of the longitudinal modes, which takes none above the highest.", "The sums over the modes don't count as values, since they need every mode to be real. With every imaginary mode taken as a real one of the same size, the sums over the zone give a mean frequency of 290 cm⁻¹, a zero-point energy of 54.0 meV per atom, and at 298 K an entropy of 24.4 and a heat capacity of 20.6 J/(K·mol of atoms). The lowest gap in the spectrum runs from 440 to 452 cm⁻¹.", "The forces are those of its calculated antiferromagnetic order at 0 K."]}, "run_times": {"this_property": ["Our DFT code, r²SCAN+U single point, 119 runs (spin-polarised): from 17 s (28 atoms, 48 k-points) to 61 s (56 atoms, 24 k-points) on 16 vCPUs (AMD EPYC), summing to 66 min.", "Our DFT code, PBEsol+U single point (28 atoms, 24 k-points, spin-polarised): 14 s on 4 vCPUs (AMD EPYC).", "Our DFT code, PBEsol+U single point (28 atoms, 120 k-points, spin-polarised): 23 s on 16 vCPUs (AMD EPYC).", "Our DFT code, PBEsol+U relaxation (28 atoms, 24 k-points, spin-polarised, 5 steps): 16 s on 16 vCPUs (AMD EPYC).", "Our DFT code, PBEsol+U single point with band energies, 3 runs (28 atoms, 120 k-points, spin-polarised): from 17 s (bands at 10 k-points) to 42 s (bands at 81 k-points) on 16 vCPUs (AMD EPYC), summing to 88 s.", "Our DFT code, PBEsol+U DFPT permittivity and Born charges with their ground state (28 atoms, 36 k-points, further k-points of its own for the field's response, spin-polarised): 75 s on 16 vCPUs (AMD EPYC).", "phonopy, phonon spectrum and thermal properties from given force constants (14 atoms): 9 s on 4 vCPUs (Intel Xeon).", "phonopy, phonon density of states from given force constants (14 atoms): 4 s on 4 vCPUs (Intel Xeon).", "phonopy, phonon dispersion from given force constants (14 atoms): 1 s on 4 vCPUs (Intel Xeon).", "Together these used 18 vCPU-hours."]}}